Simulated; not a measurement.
{"step": "CHNH* → CH* + NH*", "face": "Ru(0001)", "about": "Part of a network of reactions for the thermal atomic layer deposition of Ru on itself. The slab was cut from the crystal at rev-vdW-DF2's lattice (a = 2.711, c = 4.276 Å), and is 6.4 Å thick, with its lowest 50% of atoms held. In rev-vdW-DF2's tests of this slab with Cl, CO and an adatom, a finer k-mesh than the energies' moved an energy of adsorption by up to 0.01 eV (0.5%), a wider cell (where the site was the same) by 0.01 eV (0.6%), and more held layers by 0.07 eV (3.3%), where the percentages are of those energies' mean size.", "method": "Plane-wave PAW DFT in our DFT code. rev-vdW-DF2 made the structures and vibrations, from starts that learned potentials proposed, and r²SCAN+rVV10, optB88-vdW and RPBE are single points on those structures. optB88-vdW is close kin to rev-vdW-DF2, so their agreement shows little, and RPBE has no dispersion, so it binds large fragments too weakly. A star marks what is adsorbed. Each fragment is alone in its cell on a clean face, where a film that grows is crowded and rough. Energies are electronic, with no zero-point energy unless they say so. The slab is Ru64, with its lowest 32 atoms held, in a cell of 1.02 nm² by 22.5 Å, with a dipole correction. Its k-mesh is 2×2 shifted for structures and 3×3 shifted for energies, which are extrapolated from a Gaussian smearing of 0.2 eV. Each energy had a search for lower electronic states. rev-vdW-DF2's also tested for a magnet, and the other methods have spin only where it found one. Wavenumbers are with the slab held still, so by the reduced mass the stretch of a bond to one of its atoms is too low, by up to about half where that atom is much the lighter. Reactants and products are each at their lowest found, and apart, from runs that aren't among those timed here. Atoms count as bonded within 1.22 times the sum of their covalent radii plus 0.1 Å, and hollows of different stacking aren't told apart.", "search": "The learned potential PET-MAD began 18 scans and 40 guesses with the bonds half made, and refined the lowest, which it also tried at 24 other places. DFT tried 2 of the lowest paths, and a lower one may exist. Moves between sites and conformers are taken to be faster than the step. One calculator jumped between all these structures, which is the likely cause of any warning on its trajectory's energy.", "known_errors": ["Against 15 barriers of small molecules on Ru, Rh, Ir and NiAl, derived from measurements (three are those of functionals that match molecular beams, one of them RPBE), the mean absolute error was 0.41 eV (46% of the mean size) in rev-vdW-DF2, 0.50 (55%) in r²SCAN+rVV10, 0.35 (39%) in optB88-vdW and 0.16 (18%) in RPBE. On average rev-vdW-DF2 put the 7 from the gas 0.56 eV (77%) too low, the 5 splittings on the surface 0.29 eV (31%) too low and the 3 recombinations 0.28 eV (22%) too high. In rev-vdW-DF2, 29 differences between them of over 0.2 eV (0.87 on average) were 58% off, and 86% had the right sign. So rev-vdW-DF2 missed our pass mark (0.2 eV and 25%, with differences under 50% off and 85% right in sign). RPBE met it. Trends between faces are barely tested. No measured case had a halogen, a precursor or a large ligand, or was on Mo or a silicide.", "A random 162 steps were searched again on PET-MAD alone, about three times as hard and from another seed. In rev-vdW-DF2 its top was over 0.1 eV lower (about 14% of a typical barrier) in 24, and that much higher in 11. Only 10 of the lower ones were converged saddles that lead to the products, and those were at most 0.5 eV lower.", "As a test of the program alone, VASP made r²SCAN+rVV10 single points on the same structures for 1099 steps of smaller fragments without spin. Its barriers differed from our DFT code's by a mean 0.004 eV (0.6% of their mean size), and by at most 0.03."], "outcome": "The top is a saddle that was converged on DFT's forces, with a negative curvature along its mode. DFT relaxations from its two sides gave the structures before and after it. Those could stop at 0.05 eV/Å, so either may be a shelf and no true minimum.", "top_above_the_reactants_eV": {"rev-vdW-DF2": 0.85, "r²SCAN+rVV10": 0.87, "optB88-vdW": 0.89, "RPBE": 0.91, "range": "0.06 eV, 7% of their mean size (0.04 eV without RPBE)"}, "reaction_energy_eV": {"rev-vdW-DF2": -0.98, "r²SCAN+rVV10": -1.12, "optB88-vdW": -0.96, "RPBE": -0.88, "range": "0.24 eV, 24% of their mean size (0.16 eV without RPBE)", "signs": "agree"}, "rates": {"about": "By transition-state theory, at kT/h over the highest in free energy of the top and the two sides, with no tunnelling, diffusion or count of equivalent paths. Where two fragments meet, a constant is per site, and is to be multiplied by both coverages. The adsorbate's atoms vibrate harmonically on a rigid slab, with imaginary modes and those under 50 cm⁻¹ raised to that, which understates the entropy of what is loosely bound.", "°C": [200, 300, 400], "forward": {"rev-vdW-DF2_zero_point_change_to_the_top_eV": -0.09, "rev-vdW-DF2_prefactor_over_the_top_at_300_°C_per_s": "8.0e+12", "log10_rate_constant_per_s": {"rev-vdW-DF2": [4.7, 6.2, 7.3], "r²SCAN+rVV10": [4.5, 6.0, 7.1], "optB88-vdW": [4.3, 5.8, 6.9], "RPBE": [4.0, 5.6, 6.8], "range": [0.7, 0.6, 0.5], "range_without_RPBE": [0.4, 0.4, 0.4]}}, "backward": {"rev-vdW-DF2_zero_point_change_to_the_top_eV": -0.01, "rev-vdW-DF2_prefactor_over_the_top_at_300_°C_per_s": "1.1e+13", "log10_rate_constant_per_s": {"rev-vdW-DF2": [-6.3, -2.9, -0.5], "r²SCAN+rVV10": [-8.1, -4.4, -1.8], "optB88-vdW": [-6.6, -3.2, -0.7], "RPBE": [-6.0, -2.6, -0.3], "range": [2.1, 1.8, 1.5], "range_without_RPBE": [1.8, 1.5, 1.3]}}}, "in_rev-vdW-DF2": {"apart": {"CHNH*": "C to 2 Ru; N to 2 Ru", "CH*": "C to 3 Ru", "NH*": "N to 3 Ru"}, "along_the_path": {"before": {"eV_against_the_top_on_the_structures_mesh": -0.82, "parting_C1–N3_Å": 1.36, "bonded": "C to 2 Ru; N to 2 Ru"}, "top": {"eV_against_the_top_on_the_structures_mesh": 0.0, "parting_C1–N3_Å": 1.8, "bonded": "C to 3 Ru; N to 3 Ru"}, "after": {"eV_against_the_top_on_the_structures_mesh": -0.3, "parting_C1–N3_Å": 2.27, "bonded": "C to 3 Ru; N to 3 Ru"}}, "at_the_top": {"bonds_to_the_slab_Å": {"C1–Ru(s)": [2.02, 2.09, 2.09], "N3–Ru(s)": [2.03, 2.13, 2.13]}, "own_bonds_Å": {"C1–H2": 1.1, "C1–N3": 1.8, "N3–H4": 1.02}, "bader_charge_e": -0.83, "bader_charges_e": {"C1": -0.37, "H2": 0.07, "N3": -0.94, "H4": 0.4}, "work_function_eV": {"clean": 5.3, "with_it": 4.76}, "d_band_centre_of_the_bonded_atoms_when_clean_eV": -1.46, "largest_move_of_a_slab_atom_Å": 0.16, "wavenumbers_cm-1": "453i 272 320 332 508 518 691 734 903 1000 2980 3372", "structure_Å": "C1 0.00 0.00 1.36; H2 0.19 -0.11 2.44; N3 -1.55 0.90 1.45; H4 -1.69 0.97 2.47; Ru(s) 1.34 -0.77 0.05; Ru(s) -0.08 1.69 0.14; Ru(s) -1.51 -0.78 0.14; Ru(s) -2.81 1.62 0.03"}}, "run_times": ["a search for a fragment's poses with the learned potential PET-MAD (68 atoms): 88 s on 16 vCPUs (AMD EPYC).", "a search for a step's saddles with the learned potential PET-MAD (68 atoms): 383 s on 16 vCPUs (AMD EPYC).", "rev-vdW-DF2 search for a saddle and its ends in our DFT code, with the learned potential PET-MAD choosing the steps (68 atoms): 468 s on 16 vCPUs (AMD EPYC).", "rev-vdW-DF2 relaxation of a slab in our DFT code (64 atoms): 29 s on 16 vCPUs (AMD EPYC).", "rev-vdW-DF2 single point on a slab in our DFT code, with a search for lower electronic states, 3 runs (64 to 68 atoms): 16 to 310 s each on 16 vCPUs (AMD EPYC).", "r²SCAN+rVV10 single point on a slab in our DFT code, with a search for lower electronic states, 2 runs (64 to 68 atoms): 107 to 130 s each on 16 vCPUs (AMD EPYC).", "optB88-vdW single point on a slab in our DFT code, with a search for lower electronic states, 2 runs (64 to 68 atoms): 32 to 46 s each on 16 vCPUs (AMD EPYC).", "RPBE single point on a slab in our DFT code, with a search for lower electronic states, 2 runs (64 to 68 atoms): 24 to 29 s each on 16 vCPUs (AMD EPYC).", "rev-vdW-DF2 force constants of an adsorbate by finite differences in our DFT code (68 atoms): 221 s on 16 vCPUs (AMD EPYC)."]}